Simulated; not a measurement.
{"material": "amorphous Si₃₇B₃₃Al₃₀ oxide", "nominal_atomic_percent": {"Al": 11.17, "B": 12.29, "O": 62.76, "Si": 13.78}, "how_its_cells_were_made": "The learned potential PET-MAD-S 1.6 cooled 6 melts of about 102 atoms (starting temperature 4200 to 4500 K) at 120 K/ps, with its pressure corrected to DFT's, to 45% of their starting temperature, and then to 300 K in a few ps. VASP, in r²SCAN+rVV10 without spin, then relaxed each glass's atoms and volume at 0 K. Springs kept the hot anions from pairing. So fast a quench leaves more disorder than a real glass has, and the composition may really crystallise or unmix.", "cell": "Number 1 of 6. One cell's values scatter about the glass's.", "atoms_in_the_cell": {"Al": 11, "B": 13, "O": 64, "Si": 14}, "structure": {"method": "A learned potential's quench, last relaxed in r²SCAN+rVV10 by our DFT code.", "cubic_cell_side_angstrom": 10.957, "positions_angstrom": {"Al": [[0.76, 4.85, 9.68], [7.56, 2.85, 5.1], [5.68, 3.75, 7.48], [5.78, 2.63, 1.82], [5.8, 0.9, 8.48], [3.42, 7.88, 7.41], [3.79, 4.8, 0.99], [9.95, 7.11, 10.49], [3.08, 6.9, 4.35], [5.76, 8.6, 0.41], [6.15, 5.6, 10.07]], "B": [[7.02, 9.39, 2.76], [10.27, 6.08, 4.61], [4.05, 10.7, 10.37], [10.15, 2.13, 6.04], [3.65, 4.42, 5.48], [2.55, 7.16, 1.8], [1.89, 3.49, 0.97], [5.46, 7.62, 3.24], [3.39, 10.7, 1.16], [10.39, 0.01, 3.31], [6.0, 6.45, 7.39], [10.27, 3.82, 4.21], [5.08, 3.09, 10.17]], "O": [[6.18, 5.3, 8.23], [1.08, 9.46, 9.8], [9.49, 1.75, 7.14], [10.17, 8.68, 0.41], [0.45, 3.29, 3.75], [6.16, 9.31, 5.75], [7.11, 9.46, 10.75], [3.02, 0.44, 0.02], [9.33, 2.76, 0.2], [9.38, 9.96, 9.3], [7.44, 2.3, 2.12], [5.23, 2.69, 8.83], [2.98, 3.43, 1.75], [4.76, 6.82, 7.16], [1.96, 7.12, 3.04], [7.11, 7.0, 6.83], [9.37, 0.53, 2.59], [8.5, 7.47, 9.6], [7.47, 1.22, 8.79], [8.73, 8.85, 5.97], [9.81, 5.04, 3.85], [8.65, 3.67, 8.79], [4.77, 10.79, 9.31], [0.66, 6.83, 9.92], [4.75, 4.43, 10.41], [5.41, 0.65, 6.83], [0.64, 0.65, 3.28], [7.7, 1.26, 4.51], [1.97, 4.6, 0.07], [5.31, 2.22, 0.19], [7.18, 2.98, 6.84], [10.3, 9.89, 4.12], [4.98, 1.79, 3.08], [5.98, 8.55, 2.26], [4.13, 5.23, 4.39], [2.12, 7.98, 0.77], [3.74, 9.45, 6.83], [6.21, 6.49, 3.36], [5.62, 7.11, 10.59], [2.93, 7.8, 9.06], [7.18, 9.27, 8.14], [7.98, 8.77, 3.45], [0.4, 1.67, 5.7], [0.37, 3.07, 9.54], [4.4, 7.93, 3.96], [7.41, 4.69, 10.82], [2.68, 1.84, 4.3], [3.67, 6.4, 1.6], [9.97, 5.26, 10.47], [0.88, 2.6, 1.07], [2.38, 6.97, 6.08], [9.48, 3.11, 5.18], [3.17, 10.9, 2.42], [10.78, 0.55, 10.82], [9.99, 7.33, 4.24], [2.3, 4.49, 5.64], [4.33, 9.76, 0.5], [4.49, 3.8, 6.28], [1.31, 5.22, 8.01], [5.35, 4.36, 2.11], [0.03, 5.77, 5.74], [6.65, 4.13, 4.43], [4.3, 10.74, 4.65], [6.88, 10.69, 2.48]], "Si": [[10.58, 9.95, 10.4], [1.45, 5.6, 6.49], [8.81, 4.08, 10.37], [1.77, 8.02, 10.13], [7.29, 8.63, 6.66], [8.25, 2.34, 8.0], [3.82, 0.88, 3.61], [4.87, 10.29, 6.07], [8.05, 9.04, 9.51], [10.83, 2.18, 10.81], [5.64, 5.0, 3.57], [7.84, 0.99, 2.92], [9.25, 8.73, 4.46], [1.1, 1.86, 4.22]]}}, "density": {"method": "The volume that VASP's r²SCAN+rVV10 gave after the learned potential's quench.", "known_error": "It was 4% from the measured density (root mean square) in 45 oxide glasses and dense films.", "g_per_cm3": 2.34}, "thermal_conductivity": {"method": "Calculated by the harmonic theory of Allen and Feldman, in r²SCAN+rVV10 without spin, by our plane-wave PAW DFT code. That relaxed the cell's atoms again at its volume, to 0.003 eV/Å, and found its force constants by perturbation theory, at 500 eV and Γ. They were interpolated to 4×4×4 wavevectors, with the long-ranged forces of the Born charges. A mode's diffusivity sums its couplings to the others by the heat flux, and we gave that sum's delta function a Gaussian's standard deviation of 1.6 meV, which is four spacings of the lower half of the modes. The modes have Bose–Einstein statistics, and the structure is frozen at every temperature. Anharmonicity, the long free paths of sound waves, any electrons' heat and a film's interfaces are left out.", "known_error": "It usually reads low, and it failed its check on films. For about 55 bulk oxide glasses at room temperature, it gave a median 0.8 of the measured value, and 0.65 to 1.1 for eight in ten. About a quarter of those were measured as diffusivities, which we multiplied by our own heat capacities. For 19 oxide and nitride films the median was 0.8 too, but that range was 0.5 to 1.6, and it predicted the changes between one laboratory's films no better than assuming none. In–Zn and In–Ga–Zn oxides read 0.45 to 0.75, and no oxide of Hf or Zr could be checked. Other temperatures are nearly unchecked, and the cold values can be much lower still, as Si₃N₄'s was at 100 K.", "at_300_k_w_per_m_k": 0.784, "along_x_y_and_z_at_300_k_w_per_m_k": [0.757, 0.892, 0.704], "by_temperature_w_per_m_k": {"100 K": 0.391, "150 K": 0.539, "200 K": 0.645, "250 K": 0.724, "300 K": 0.784, "400 K": 0.868, "500 K": 0.921, "600 K": 0.956}}, "dielectric_response": {"method": "Perturbation theory in r²SCAN+rVV10 by our DFT code, on a shifted 2×2×2 mesh, with the ions' part from the harmonic modes at Γ. One soft mode can dominate that part in a cell.", "known_error": "These weren't themselves checked against measurements. In 356 oxide cells both constants were a median 2% above those of a method in VASP, whose static constant erred by about 25% against measured oxides. That one was 1.6 to 1.8 times too high for five of nine films with much La or Zr, and only 0.4 to 0.6 of the four highest measured constants, those of Nb₂O₅, SrTa₂O₆, LaLuO₃ and a bismuth borate.", "electronic_dielectric_constant": 2.31, "static_dielectric_constant": 4.7, "mean_born_charges_e": {"Al": 2.72, "B": 2.12, "O": -1.6, "Si": 3.2}}, "run_times": ["r²SCAN+rVV10 relaxation, perturbation theory with a field and Allen–Feldman sums in our DFT code (102 atoms): 348 s on 16 vCPUs (AMD EPYC)."]}